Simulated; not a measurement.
{"material": "Pt(111) on Ta₃N₅(110) (pseudobrookite structure)", "family": "metal films on covalent crystals", "design": {"metal": "Pt(111)", "substrate": "Ta3N5(110)"}, "interface": "Pt(111) on Ta₃N₅(110) (pseudobrookite structure)", "metal_structure": "fcc", "model": "A clean film on a clean face, at 0 K. It is strained to a common cell with at least six of its atoms to a layer, and never to a smaller one or a multiple of that, even where the two lattices match, so it usually meets the face at many different sites. The work of adhesion is the work to part them, or twice the metal's surface energy if that is less. The contact angle follows from it by the Young–Dupré equation.", "method": "r²SCAN+rVV10 with PAW at 450 eV, in the DFT code. The learned potential PET-MAD searched for the face's reconstruction and the film's placing, and DFT relaxed the lowest that it found, with the ceramic's lower half held and the film's outer layers rigid. There is no dipole correction. Each material's crystal and surface energy, and an insulator's band edges, were calculated once beforehand, and aren't among this design's timed runs.", "check_against_measurements": {"summary": "This method failed its check. The work of adhesion was compared with published wetting, mostly read at second hand. Nearly all is of liquid drops, whose works were divided by 0.78, the median ratio of the liquids' measured tensions to the calculated surface energies. On 27 pairs, changes were 0.65 J/m² off, where 0.45 was allowed and predicting none gives 0.61, and the values were 0.7 J/m² too high on average, perhaps because the measured faces were oxidised. Changes of metal on one crystal were 0.44 off, against 0.70, and changes of crystal 0.92, against 0.36. The angle was not scored, and the height and the barrier are unchecked. Only six of the listed crystals were compared, and no film of Sb, Bi or a compound.", "properties": {}}, "known_limit": "The work to part is the strained film's, while the metal's surface energy is the unstrained one. The contact angle, the cap on the work of adhesion and any interface energy therefore mix the two, and may be biased where the strain changes the film's area by over 5%, as it does in this cell. The size of that bias wasn't calculated.", "warnings": ["A barrier below about 1 eV may be no barrier at all, since r²SCAN's Fermi level stops near its own conduction edge, which lies up to 0.8 eV below HSE06's."], "work_of_adhesion_J_per_m2": 2.06, "work_to_part_J_per_m2": 2.06, "work_to_part_before_sides_relax_J_per_m2": 2.69, "work_to_part_by_PET_MAD_J_per_m2": 1.47, "contact_angle_degrees": 91, "metal_surface_energy_J_per_m2": 2.1, "ceramic_surface_energy_mean_of_both_faces_J_per_m2": 1.48, "first_layer_above_highest_ceramic_atom_angstrom": 1.9, "first_layer_to_nearest_ceramic_atom": {"Pt–N": {"least_angstrom": 2.01, "mean_angstrom": 2.55}, "Pt–Ta": {"least_angstrom": 2.64, "mean_angstrom": 2.98}}, "in_the_top_angstrom_of_a_cell_of_the_bare_face": "5 N and 3 Ta", "area_angstrom2": 56.2, "film_principal_strains": [0.0679, -0.014], "angle_as_laid_between_film_shortest_in_plane_bond_and_face_shortest_repeat_degrees": 0.0, "k_mesh": [5, 3, 1], "electron_barrier_with_HSE06_edges_eV": 0.83, "ceramic_HSE06_gap_on_its_mesh_eV": 2.29, "barrier_range_over_the_middle_atoms_eV": 0.18, "barrier_definition": "The bulk's HSE06 conduction edge, lined up on the electrostatic potential at the slab's middle atoms, less the slab's r²SCAN+rVV10 Fermi level. The range is the span of those atoms' line-ups. That span is between single sites of a thin, relaxed slab, and isn't the mean's error. In 173 test designs the innermost atoms alone moved the mean by at most about 0.25 eV.", "bulk_HSE06_and_r2SCAN_edges_seconds_on_16_CPUs": 50, "crystals": ["Ta₃N₅ is indexed in Cmcm, with a = 3.869 Å, b = 10.242 Å, c = 10.269 Å, as DFT relaxed it. It started from the Crystallography Open Database's entry 1005006, which PET-MAD relaxed first."], "structure_relaxed_by_PET_MAD": {"cell_angstrom": [[0.0, 5.474, 0.0], [-10.269, 0.0, 0.0], [0.0, 0.0, 29.068]], "elements": ["N", "N", "N", "Ta", "Ta", "Ta", "N", "N", "N", "N", "Ta", "Ta", "Ta", "N", "N", "N", "N", "N", "N", "Ta", "Ta", "Ta", "N", "N", "N", "N", "Ta", "Ta", "Ta", "N", "N", "N", "N", "N", "N", "Ta", "Ta", "Ta", "N", "N", "N", "N", "Ta", "Ta", "Ta", "N", "N", "N", "Pt", "Pt", "Pt", "Pt", "Pt", "Pt", "Pt", "Pt", "Pt", "Pt", "Pt", "Pt", "Pt", "Pt", "Pt", "Pt", "Pt", "Pt", "Pt", "Pt", "Pt", "Pt", "Pt", "Pt", "Pt", "Pt", "Pt", "Pt", "Pt", "Pt", "Pt", "Pt"], "positions_angstrom": [[-0.776, 0.036, 5.5], [-4.36, 0.037, 5.501], [-7.702, 4.826, 5.829], [-2.567, 4.678, 6.057], [-5.754, 4.143, 6.212], [-9.651, 4.142, 6.213], [-1.256, 3.118, 6.431], [-3.881, 3.115, 6.414], [-9.062, 2.206, 6.679], [-6.342, 2.207, 6.684], [-4.527, 1.451, 7.017], [-0.609, 1.45, 7.02], [-7.702, 0.859, 7.236], [-2.568, 0.352, 7.558], [-9.551, 5.156, 7.774], [-5.855, 5.155, 7.775], [-0.764, 1.585, 9.109], [-4.371, 1.586, 9.109], [-7.702, 0.893, 9.326], [-2.568, 0.529, 9.588], [-5.751, 5.379, 9.769], [-9.652, 5.379, 9.769], [-1.223, 4.551, 10.082], [-3.912, 4.551, 10.082], [-9.044, 3.659, 10.41], [-6.347, 3.645, 10.412], [-4.506, 2.811, 10.707], [-0.615, 2.814, 10.693], [-7.694, 2.2, 10.896], [-2.565, 1.832, 11.146], [-9.508, 1.168, 11.336], [-5.908, 1.14, 11.379], [-0.752, 2.976, 12.741], [-4.369, 2.991, 12.786], [-7.697, 2.326, 12.95], [-2.553, 1.869, 13.206], [-5.736, 1.305, 13.438], [-9.628, 1.253, 13.361], [-1.196, 0.493, 13.801], [-3.932, 0.412, 13.559], [-9.018, 4.965, 13.762], [-6.345, 5.215, 14.467], [-4.447, 4.151, 14.395], [-0.599, 4.132, 14.335], [-7.734, 3.595, 14.484], [-2.529, 3.364, 14.71], [-9.461, 2.571, 14.942], [-5.878, 2.672, 14.906], [-4.17, 4.633, 16.991], [-12.066, 3.276, 16.704], [-9.54, 4.676, 16.812], [-6.74, 2.497, 16.782], [-4.113, 7.335, 17.024], [-11.974, 6.016, 16.898], [-9.504, 7.388, 16.846], [-6.799, 5.281, 16.618], [-5.276, 5.983, 19.087], [-12.826, 4.638, 19.154], [-10.236, 6.038, 19.088], [-7.747, 4.608, 19.013], [-5.266, 3.249, 19.111], [-12.83, 7.377, 19.158], [-10.336, 3.3, 19.077], [-7.786, 7.347, 19.076], [-6.077, 7.368, 21.301], [-3.509, 5.999, 21.301], [-11.211, 7.368, 21.301], [-8.644, 5.999, 21.301], [-6.077, 4.63, 21.301], [-3.509, 3.262, 21.301], [-11.211, 4.63, 21.301], [-8.644, 3.262, 21.301], [-4.365, 4.63, 23.568], [-12.067, 3.262, 23.568], [-9.5, 4.63, 23.568], [-6.932, 3.262, 23.568], [-4.365, 7.368, 23.568], [-12.067, 5.999, 23.568], [-9.5, 7.368, 23.568], [-6.932, 5.999, 23.568]]}, "structure_relaxed_by_DFT": {"cell_angstrom": [[0.0, 5.474, 0.0], [-10.269, 0.0, 0.0], [0.0, 0.0, 29.068]], "elements": ["N", "N", "N", "Ta", "Ta", "Ta", "N", "N", "N", "N", "Ta", "Ta", "Ta", "N", "N", "N", "N", "N", "N", "Ta", "Ta", "Ta", "N", "N", "N", "N", "Ta", "Ta", "Ta", "N", "N", "N", "N", "N", "N", "Ta", "Ta", "Ta", "N", "N", "N", "N", "Ta", "Ta", "Ta", "N", "N", "N", "Pt", "Pt", "Pt", "Pt", "Pt", "Pt", "Pt", "Pt", "Pt", "Pt", "Pt", "Pt", "Pt", "Pt", "Pt", "Pt", "Pt", "Pt", "Pt", "Pt", "Pt", "Pt", "Pt", "Pt", "Pt", "Pt", "Pt", "Pt", "Pt", "Pt", "Pt", "Pt"], "positions_angstrom": [[-0.776, 0.036, 5.5], [-4.36, 0.037, 5.501], [-7.702, 4.826, 5.829], [-2.567, 4.678, 6.057], [-5.754, 4.143, 6.212], [-9.651, 4.142, 6.213], [-1.256, 3.118, 6.431], [-3.881, 3.115, 6.414], [-9.062, 2.206, 6.679], [-6.342, 2.207, 6.684], [-4.527, 1.451, 7.017], [-0.609, 1.45, 7.02], [-7.702, 0.859, 7.236], [-2.568, 0.352, 7.558], [-9.551, 5.156, 7.774], [-5.855, 5.155, 7.775], [-0.764, 1.585, 9.109], [-4.371, 1.586, 9.109], [-7.702, 0.893, 9.326], [-2.568, 0.529, 9.588], [-5.751, 5.379, 9.769], [-9.652, 5.379, 9.769], [-1.223, 4.551, 10.082], [-3.912, 4.551, 10.082], [-9.039, 3.648, 10.392], [-6.346, 3.642, 10.41], [-4.514, 2.816, 10.716], [-0.603, 2.822, 10.698], [-7.692, 2.21, 10.902], [-2.562, 1.84, 11.131], [-9.501, 1.156, 11.328], [-5.891, 1.126, 11.365], [-0.736, 2.932, 12.732], [-4.364, 2.946, 12.777], [-7.675, 2.273, 12.933], [-2.544, 1.833, 13.173], [-5.712, 1.226, 13.407], [-9.646, 1.19, 13.339], [-1.192, 0.443, 13.798], [-3.905, 0.362, 13.568], [-9.003, 4.908, 13.771], [-6.346, 5.135, 14.4], [-4.428, 4.109, 14.406], [-0.6, 4.09, 14.341], [-7.726, 3.492, 14.472], [-2.506, 3.272, 14.686], [-9.474, 2.496, 14.892], [-5.845, 2.569, 14.907], [-4.146, 4.715, 16.959], [-12.064, 3.308, 16.695], [-9.531, 4.744, 16.813], [-6.794, 2.285, 16.735], [-4.134, 7.404, 16.995], [-11.955, 6.048, 16.871], [-9.495, 7.458, 16.834], [-6.799, 5.051, 16.571], [-5.327, 6.066, 19.022], [-12.862, 4.678, 19.113], [-10.284, 6.097, 19.066], [-7.758, 4.713, 18.975], [-5.302, 3.338, 19.041], [-12.866, 7.428, 19.106], [-10.387, 3.359, 19.039], [-7.816, 7.455, 19.066], [-6.149, 7.438, 21.227], [-3.582, 6.07, 21.227], [-11.284, 7.438, 21.227], [-8.717, 6.07, 21.227], [-6.149, 4.701, 21.227], [-3.582, 3.333, 21.227], [-11.284, 4.701, 21.227], [-8.717, 3.333, 21.227], [-4.438, 4.701, 23.493], [-12.14, 3.333, 23.493], [-9.572, 4.701, 23.493], [-7.005, 3.333, 23.493], [-4.438, 7.438, 23.493], [-12.14, 6.07, 23.493], [-9.572, 7.438, 23.493], [-7.005, 6.07, 23.493]]}, "notes_on_the_results": {"warnings": ["Relaxed from where they part, the two sides would give 2.20 J/m². The work to part is less, since a side lies lower when it's relaxed as it was first made."]}, "run_times": ["search of a film's placings with PET-MAD (80 atoms): 82 s on 16 vCPUs (AMD EPYC).", "r²SCAN+rVV10 relaxation of a slab, 5 runs (32 to 80 atoms): 33 to 295 s each on 16 vCPUs (AMD EPYC, Intel Xeon).", "r²SCAN+rVV10 levels of a slab (80 atoms): 61 s on 16 vCPUs (AMD EPYC)."]}